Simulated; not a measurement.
{"formula": "C2H5AgN2O5", "space_group": "P2_1/c", "property": "effective masses", "method": {"name": "r²SCAN+rVV10 without spin–orbit coupling or phonons, as the bare bands' conductivity masses, averaged over each edge's carriers at 300 K", "program": "The DFT code and BoltzTraP2 26.3.1", "known_error": "We have no test on bands as narrow as its holes', whose masses depend strongly on the functional, and whose real carriers often hop as small polarons, while in our tests the electrons' masses of 12 semiconductors were 8% off HSE06's."}, "notes": ["A carrier's mass is the harmonic mean over directions.", "The distance to the next band is the least at one k-point, among the states within 0.1 eV of the edge.", "Values are capped at 50 mₑ. A heavier mass is only rough, and the interpolation's noise can make it far too light.", "Coordinates of k are in the reciprocal axes of the conventional cell.", "The remaining notes are on the crystal's structure and ground state.", "r²SCAN+rVV10 puts Cu's and Ag's filled d levels too high, so such a compound's gap is typically 0.8 to 1.5 eV too narrow, and can close."], "structure": {"cell": {"a": 5.503, "b": 19.049, "c": 5.261, "beta": 100.06}, "sites": [["Ag", "4e", 0.1722, 0.0168, 0.3527], ["C", "4e", 0.3403, 0.5729, 0.3658], ["C", "4e", 0.4668, 0.1142, 0.9558], ["O", "4e", 0.0244, 0.1389, 0.581], ["O", "4e", 0.1331, 0.5642, 0.4298], ["O", "4e", 0.1932, 0.7083, 0.1964], ["O", "4e", 0.208, 0.211, 0.358], ["O", "4e", 0.4093, 0.547, 0.1686], ["N", "4e", 0.0131, 0.1867, 0.4139], ["N", "4e", 0.4249, 0.6594, 0.7233], ["H", "4e", 0.339, 0.7025, 0.6302], ["H", "4e", 0.2888, 0.6347, 0.8031], ["H", "4e", 0.3406, 0.0772, 0.8421], ["H", "4e", 0.3593, 0.1467, 0.0657], ["H", "4e", 0.4401, 0.1771, 0.6273]], "relaxed_in": "r²SCAN+rVV10", "starting_structure": "a measured one from the Crystallography Open Database"}, "values": {"electron_mass_mₑ": 2.3, "electron_masses_by_direction_mₑ": {"at 4° from the normal to the bc plane": 1.8, "along b": 2.0, "at 4° from c": 4.6}, "electron_density_of_states_mass_mₑ": 2.4, "effective_density_of_conduction_states_at_300_K_per_cm3": 9.2e+19, "conduction_bottom_at": "Γ", "distance_to_the_next_conduction_band_eV": 0.0, "hole_mass_mₑ": 3.2, "hole_masses_by_direction_mₑ": {"at 3° from a": 1.2, "at 3° from the normal to the ab plane": 8.6, "along b": "over 50"}, "hole_density_of_states_mass_mₑ": 6.0, "effective_density_of_valence_states_at_300_K_per_cm3": 3.7e+20, "valence_top_at": "zone-boundary point k = (0.5, 0, −0.5)", "distance_to_the_next_valence_band_eV": 0.0}, "ground_state": {"method": "r²SCAN+rVV10", "program": "dft", "energy_above_hull_meV_per_atom": 376, "magnetic_order": "none"}, "notes_on_the_results": {"notes": ["Holes, whose edge lies at the zone-boundary point k = (0.5, 0, −0.5): 1.21 mₑ at 3° from a, 8.60 at 3° from the normal to the ab plane and 16000 along b, with a harmonic mean of 3.18. Their density-of-states mass, with all bands and valleys, is 5.97 mₑ. Two bands meet at the edge, to within 5 meV.", "The remaining notes are on the crystal's structure and ground state.", "Its volume ends 6% smaller than in the measured structure from which it began. The calculation leaves out thermal and zero-point expansion."]}, "run_times": {"this_property": ["r²SCAN+rVV10 single point with band energies, 7 runs (60 atoms, 20 k-points): from 10 s (bands at 1 k-point) to 70 s (bands at 254 k-points) on 16 vCPUs (AMD EPYC), summing to 5.2 min.", "BoltzTraP2, band interpolation and Boltzmann transport (60 atoms, 6 bands, 652 irreducible k-points): 20 s on 4 vCPUs (AMD EPYC).", "Together these used 84 vCPU-minutes."]}}